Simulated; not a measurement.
{"material": "amorphous SiO₂/largely crystalline HfO₂ with an oxide layer of 50% B and 50% V", "family": "dipole layers between amorphous silica and largely crystalline hafnia", "design": {"dopant": "B", "codopant": "V", "share": 50}, "added_cations_1e14_per_cm2": {"B": 3.63, "V": 3.63}, "method": "Learned potentials made this structure. NEP89 quenched the two films, and PET-MAD relaxed them, and then, with every mass set to 25 u, melted the middle of the stack at 5000 K, held it at 3200 K for 4.5 ps, cooled it to 1400 K in 9 ps and then to 100 K, and relaxed it. r²SCAN at 500 eV (PAW, Γ point, dipole correction) then relaxed it for up to 12 steps, towards 0.12 eV/Å. Atoms tagged 0 stayed where the potentials put them, and those tagged 2 moved as one body. The undoped stacks' and crystalline oxides' values were calculated beforehand in the DFT code, with the same PAW files. A threshold shift is the vacuum step of a blank, which is the same stack with a layer of HfO₂, less this stack's.", "check_against_measurements": "This method missed its check: for six elements, differences between mean shifts were 0.32 V off, where 0.25 was allowed and predicting no change gives 0.44. That supports a large change's direction, and not its size. The other quantities are unchecked. No measured shift was compared for B. No measured shift was compared for V.", "limits": "There is no silicon channel, gate metal or fixed charge, and the layer was put at the interface by hand. The potentials have no explicit long-range electrostatics. PET-MAD's energies favour large dipoles more than r²SCAN's do, so it probably exaggerates differences between layers. The slab's free faces can set its gap. The melt's height is fixed by an assumed volume for each oxide, which the added thickness mostly repeats.", "note": "This is one small glass. Its step scatters from glass to glass by 0.6 to 1.2 V, depending on the layer, so only the mean of many is a prediction. A state's shares are as the DFT code divides it among the atoms, and another division would give other shares.", "zero_of_the_shifts": "The blank only adds HfO₂ to HfO₂, which should shift nothing, yet its vacuum step lies 0.26 ± 0.05 V from that of the stack with no layer, for an unknown cause. So the zero of these shifts is unsure by about that much, and those from the blank were mostly more negative than the measured ones. This layer's mean shift is negative from the blank and positive from the stack with no layer, so the calculation doesn't show which way it moves a threshold.", "threshold_shift_of_all_cells_V": {"mean": -0.164, "standard_error": 0.074, "cells": 119, "mean_from_the_stack_with_no_layer": 0.111}, "r2SCAN": {"vacuum_step_hafnia_less_silica_eV": -1.732, "slab_gap_eV": 2.48, "highest_filled_state_shares": {"Si": 0.0, "O": 0.95, "Hf": 0.04, "B": 0.0, "V": 0.0}, "lowest_empty_state_shares": {"Si": 0.0, "O": 0.28, "Hf": 0.03, "B": 0.0, "V": 0.68}, "threshold_shift_V": -0.41, "largest_force_left_eV_per_angstrom": 0.108, "dopants": {"B": {"effective_coordination_number": 2.99, "oxygen_bond_angstrom": 1.369, "share_of_its_oxygens_on_Si": 0.4, "share_of_its_oxygens_on_Hf": 0.4}, "V": {"effective_coordination_number": 3.77, "oxygen_bond_angstrom": 1.7, "share_of_its_oxygens_on_Si": 0.27, "share_of_its_oxygens_on_Hf": 0.53}}, "Si_O_Si_bridges": 44, "oxygens_on_one_Si": 8, "O_O_bonds": 0}, "structure_from_the_learned_potentials": {"cell_angstrom": [10.5, 10.5, 29.0], "elements": "Si Si O O O Si O Si Si O O Si O O Si O O O O O O Si O O Si Si Si Si O O O Si O O O O Si O Si O O O O O Si O O O Si O O Si O Si O O Si O O O Si O Si O O O O O Si O Si O Hf O Hf O O O O O O O O O Hf Hf Hf Hf O O O O O O O Hf Hf Hf O O O O O Hf Hf O O O O Hf O Hf O O O Hf O Hf Hf O Hf O O Hf O O O O Hf Hf Hf O Hf O O O O O Hf O Hf O O O O O B V B O O V O V V O O B O O O O O O O B O O", "tags": "110100111011100001001011010000100110001000000011011111000101111100111011111111111121212121222112112221222221222212122122121212212121112121111222111111111111111111111111", "positions_angstrom": [[8.503, 6.674, 12.171], [5.714, 7.559, 9.33], [6.332, 1.3, 5.018], [4.142, 4.401, 11.904], [5.314, 8.679, 8.225], [4.929, 1.329, 5.871], [4.788, 1.846, 11.474], [7.754, 4.074, 10.368], [2.607, 9.732, 13.282], [9.841, 3.925, 6.745], [6.137, 3.919, 10.364], [9.776, 0.19, 11.68], [0.544, 3.962, 11.096], [1.359, 10.039, 5.264], [8.41, 9.022, 7.212], [3.289, 8.158, 5.444], [5.456, 6.79, 6.241], [8.26, 5.384, 11.194], [3.045, 9.826, 7.457], [9.927, 9.384, 6.783], [4.506, 6.628, 9.841], [8.284, 3.799, 7.206], [2.459, 2.115, 10.313], [0.007, 1.366, 10.874], [10.483, 0.13, 5.909], [0.546, 7.902, 12.146], [7.74, 1.018, 5.792], [6.879, 6.454, 6.935], [4.402, 2.863, 5.951], [0.426, 1.409, 6.779], [2.731, 0.083, 11.917], [3.821, 6.833, 6.224], [3.861, 0.31, 5.181], [6.284, 3.498, 12.958], [8.792, 4.256, 13.667], [8.003, 7.577, 6.607], [0.567, 2.962, 7.171], [3.082, 6.84, 7.702], [0.903, 2.576, 10.299], [7.867, 2.301, 6.778], [8.279, 9.181, 8.804], [9.19, 0.723, 5.038], [6.716, 6.516, 8.554], [3.444, 5.372, 5.597], [4.472, 10.071, 8.23], [1.948, 3.514, 6.596], [7.877, 1.824, 13.956], [4.133, 0.06, 9.723], [2.856, 9.693, 5.827], [9.898, 7.045, 12.983], [8.265, 2.884, 11.406], [3.474, 5.796, 8.894], [6.322, 8.504, 10.494], [7.852, 3.116, 12.973], [8.104, 3.951, 8.798], [0.556, 2.949, 8.789], [3.469, 4.04, 6.547], [1.882, 8.287, 13.007], [7.447, 10.14, 6.574], [0.137, 9.338, 11.516], [5.33, 3.356, 11.643], [1.663, 0.002, 14.393], [1.372, 5.365, 11.128], [0.8, 6.864, 10.909], [3.98, 4.497, 8.052], [5.157, 0.792, 7.405], [2.352, 5.22, 9.86], [8.268, 10.393, 11.106], [3.516, 1.024, 10.874], [7.414, 4.981, 6.51], [7.865, 9.02, 10.351], [8.62, 7.8, 11.028], [7.425, 6.498, 19.859], [9.403, 2.569, 20.312], [7.736, 0.936, 19.855], [4.115, 9.666, 13.828], [9.465, 10.479, 19.813], [2.403, 0.241, 19.898], [6.866, 7.198, 17.926], [3.895, 4.5, 14.752], [8.059, 4.765, 19.026], [4.302, 0.011, 18.31], [2.4, 9.493, 23.974], [4.252, 3.313, 18.516], [2.398, 2.809, 22.448], [3.8, 4.58, 20.114], [5.898, 8.057, 22.454], [0.723, 6.812, 19.835], [4.148, 6.654, 21.968], [5.958, 2.598, 20.245], [9.4, 9.489, 23.979], [7.648, 9.176, 22.161], [2.398, 1.432, 23.921], [5.902, 10.195, 15.327], [5.819, 5.168, 17.094], [4.15, 0.143, 23.546], [2.644, 9.172, 18.465], [7.061, 0.877, 16.376], [2.399, 6.683, 23.924], [0.648, 9.176, 22.158], [0.651, 6.655, 21.967], [5.666, 8.036, 14.325], [0.648, 3.926, 22.156], [5.898, 2.809, 22.448], [7.65, 0.142, 23.547], [2.396, 4.241, 23.975], [7.647, 6.656, 21.968], [0.139, 5.298, 18.302], [4.147, 1.405, 21.964], [7.649, 5.392, 23.547], [0.651, 1.404, 21.963], [9.399, 2.808, 22.448], [9.294, 7.361, 20.188], [5.9, 4.237, 23.978], [7.858, 2.221, 18.209], [4.148, 5.393, 23.549], [7.65, 1.404, 21.964], [5.735, 9.017, 18.722], [0.649, 5.392, 23.546], [9.399, 6.679, 23.921], [0.576, 1.108, 19.83], [4.149, 3.927, 22.16], [2.025, 8.212, 20.23], [9.399, 8.058, 22.452], [2.628, 4.963, 17.079], [4.152, 9.179, 22.157], [9.399, 1.428, 23.917], [1.149, 10.439, 17.467], [2.4, 8.059, 22.451], [4.203, 1.309, 19.836], [0.65, 0.143, 23.544], [2.509, 2.741, 13.246], [6.366, 3.726, 18.476], [1.375, 7.456, 17.784], [5.898, 9.487, 23.982], [0.645, 2.386, 18.352], [9.399, 4.239, 23.976], [5.848, 2.543, 16.627], [4.027, 3.429, 16.425], [5.912, 0.054, 20.192], [9.559, 3.48, 18.41], [5.9, 1.427, 23.916], [7.649, 3.927, 22.158], [5.896, 6.678, 23.923], [7.011, 6.572, 15.608], [2.727, 2.806, 20.42], [6.682, 7.144, 14.416], [1.242, 5.876, 17.074], [5.225, 9.31, 14.53], [9.694, 0.473, 13.27], [2.961, 1.818, 16.208], [3.054, 4.23, 13.265], [3.13, 9.505, 16.313], [2.12, 0.265, 16.077], [9.896, 4.26, 15.069], [8.986, 3.912, 16.459], [7.322, 6.785, 13.253], [6.509, 6.332, 16.871], [1.876, 5.417, 12.688], [5.698, 5.234, 19.851], [0.388, 3.038, 14.936], [4.146, 7.936, 18.348], [0.415, 5.725, 15.57], [7.217, 10.259, 17.984], [6.143, 7.962, 20.362], [8.874, 0.892, 14.258], [8.832, 0.462, 15.53], [2.166, 5.494, 19.985]]}, "structure_after_r2SCAN": {"cell_angstrom": [10.5, 10.5, 29.0], "elements": "Si Si O O O Si O Si Si O O Si O O Si O O O O O O Si O O Si Si Si Si O O O Si O O O O Si O Si O O O O O Si O O O Si O O Si O Si O O Si O O O Si O Si O O O O O Si O Si O Hf O Hf O O O O O O O O O Hf Hf Hf Hf O O O O O O O Hf Hf Hf O O O O O Hf Hf O O O O Hf O Hf O O O Hf O Hf Hf O Hf O O Hf O O O O Hf Hf Hf O Hf O O O O O Hf O Hf O O O O O B V B O O V O V V O O B O O O O O O O B O O", "tags": "110100111011100001001011010000100110001000000011011111000101111100111011111111111121212121222112112221222221222212122122121212212121112121111222111111111111111111111111", "positions_angstrom": [[8.564, 6.603, 12.147], [5.713, 7.559, 9.326], [6.332, 1.3, 5.018], [4.257, 4.35, 12.001], [5.314, 8.679, 8.225], [4.929, 1.329, 5.871], [4.827, 1.79, 11.452], [7.814, 4.013, 10.377], [2.72, 9.57, 13.281], [9.841, 3.925, 6.745], [6.198, 3.884, 10.415], [9.882, 0.063, 11.62], [0.616, 3.833, 11.136], [1.359, 10.039, 5.264], [8.41, 9.022, 7.212], [3.289, 8.158, 5.444], [5.456, 6.79, 6.241], [8.383, 5.28, 11.217], [3.045, 9.826, 7.457], [9.927, 9.384, 6.783], [4.502, 6.636, 9.844], [8.284, 3.799, 7.206], [2.484, 2.019, 10.293], [0.045, 1.251, 10.783], [10.483, 0.13, 5.909], [0.61, 7.803, 12.099], [7.74, 1.018, 5.792], [6.879, 6.454, 6.935], [4.402, 2.863, 5.951], [0.426, 1.409, 6.779], [2.812, 0.025, 11.986], [3.821, 6.833, 6.224], [3.861, 0.31, 5.181], [6.374, 3.302, 12.98], [8.865, 4.032, 13.687], [8.003, 7.577, 6.607], [0.567, 2.962, 7.171], [3.082, 6.84, 7.702], [0.934, 2.488, 10.268], [7.867, 2.301, 6.778], [8.279, 9.181, 8.804], [9.19, 0.723, 5.038], [6.716, 6.516, 8.554], [3.444, 5.372, 5.597], [4.472, 10.071, 8.23], [1.948, 3.514, 6.596], [8.011, 1.573, 13.839], [4.143, -0.003, 9.74], [2.856, 9.693, 5.827], [9.936, 7.027, 12.968], [8.329, 2.779, 11.357], [3.48, 5.79, 8.9], [6.338, 8.483, 10.501], [7.937, 2.916, 12.94], [8.104, 3.951, 8.798], [0.556, 2.949, 8.789], [3.469, 4.04, 6.547], [1.967, 8.165, 12.928], [7.447, 10.14, 6.574], [0.226, 9.209, 11.394], [5.403, 3.275, 11.674], [1.792, -0.273, 14.484], [1.444, 5.231, 11.175], [0.825, 6.703, 10.921], [3.98, 4.497, 8.052], [5.157, 0.792, 7.405], [2.432, 5.137, 9.908], [8.338, 10.289, 11.15], [3.548, 0.96, 10.894], [7.414, 4.981, 6.51], [7.889, 8.959, 10.348], [8.627, 7.698, 10.973], [7.696, 5.988, 19.846], [9.633, 2.013, 20.277], [7.994, 0.419, 19.811], [4.232, 9.442, 13.807], [9.713, 9.958, 19.755], [2.659, -0.317, 19.929], [7.158, 6.739, 17.915], [4.032, 4.227, 14.81], [8.312, 4.259, 19.02], [4.554, -0.507, 18.296], [2.656, 8.898, 23.96], [4.472, 3.003, 18.445], [2.653, 2.214, 22.434], [4.066, 4.069, 20.143], [6.153, 7.463, 22.44], [0.986, 6.267, 19.834], [4.404, 6.059, 21.954], [6.16, 2.068, 20.197], [9.655, 8.894, 23.964], [7.903, 8.581, 22.147], [2.653, 0.838, 23.906], [6.084, 9.844, 15.262], [6.132, 4.728, 17.056], [4.406, -0.452, 23.531], [2.898, 8.641, 18.47], [7.244, 0.465, 16.369], [2.654, 6.088, 23.909], [0.904, 8.581, 22.144], [0.907, 6.06, 21.953], [5.62, 7.671, 14.406], [0.904, 3.331, 22.141], [6.154, 2.214, 22.434], [7.905, -0.453, 23.532], [2.651, 3.646, 23.961], [7.902, 6.061, 21.953], [0.335, 4.834, 18.296], [4.403, 0.81, 21.95], [7.904, 4.798, 23.533], [0.906, 0.809, 21.948], [9.654, 2.214, 22.434], [9.564, 6.835, 20.228], [6.155, 3.642, 23.963], [8.076, 1.734, 18.172], [4.403, 4.798, 23.535], [7.905, 0.81, 21.95], [6.006, 8.494, 18.699], [0.905, 4.797, 23.532], [9.654, 6.084, 23.907], [0.838, 0.577, 19.754], [4.404, 3.332, 22.146], [2.314, 7.642, 20.224], [9.654, 7.464, 22.438], [2.711, 4.489, 17.0], [4.407, 8.584, 22.143], [9.654, 0.834, 23.903], [1.384, 10.004, 17.596], [2.655, 7.464, 22.437], [4.459, 0.734, 19.854], [0.905, -0.452, 23.53], [2.657, 2.603, 13.18], [6.593, 3.265, 18.447], [1.601, 6.995, 17.784], [6.153, 8.892, 23.968], [0.912, 1.947, 18.349], [9.655, 3.644, 23.961], [6.043, 2.115, 16.609], [4.234, 3.033, 16.4], [6.18, -0.49, 20.186], [9.787, 2.978, 18.379], [6.155, 0.832, 23.901], [7.905, 3.332, 22.144], [6.151, 6.083, 23.909], [7.139, 6.272, 15.562], [3.026, 2.25, 20.394], [6.729, 6.876, 14.414], [1.373, 5.451, 17.032], [5.309, 8.994, 14.518], [9.904, 0.315, 13.218], [3.187, 1.385, 16.257], [3.148, 4.103, 13.325], [3.299, 9.07, 16.3], [2.309, -0.136, 16.157], [10.018, 3.925, 15.031], [9.21, 3.427, 16.444], [7.378, 6.669, 13.226], [6.761, 5.919, 16.838], [1.943, 5.277, 12.738], [5.976, 4.732, 19.864], [0.552, 2.765, 14.749], [4.414, 7.427, 18.302], [0.488, 5.399, 15.551], [7.443, 9.781, 17.936], [6.396, 7.43, 20.346], [9.033, 0.693, 14.178], [9.005, 0.258, 15.455], [2.4, 4.923, 20.005]]}, "run_times": ["melt and quench of 2 cells with the learned potential PET-MAD, 64 runs (168 atoms): 3,073 to 8,856 s each on 4 vCPUs (AMD EPYC, Intel Xeon).", "r²SCAN relaxation, 128 runs (168 atoms): 133 to 904 s each on 16 vCPUs (AMD EPYC, Intel Xeon).", "HSE06 single point, 4 runs (168 atoms): 426 to 1,150 s each on 16 vCPUs (AMD EPYC, Intel Xeon)."]}